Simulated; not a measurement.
{"film": "amorphous In–Ga–Zn oxide (In:Ga:Zn = 1:1:4)", "defect": "one H in an oxygen vacancy", "method": "Plane-wave PAW DFT in VASP 6.6.1, with the potentials In_d, Ga_d_GW, Zn, O and H, at 450 eV, in a periodic amorphous cell of about 72 metal atoms, made self-consistent at the one k-point (¼, ¼, ¼). Each run begins with a rough one in PBEsol, which in a charged cell gives a BRMIX warning, as it starts from neutral atoms. Every run is a single point at a structure that r²SCAN relaxed in our DFT code, in a cell that a learned potential had quenched. A defect's structure is a minimum from a search about one site. It needn't be the lowest there, nor its charge the stable one. The cell has one defect for about 100 O, and a uniform background cancels any charge. Its O are matched to the perfect film's by the least movement, which also names any vacant site, and a distance from the defect is from the nearest of that site and its H. r²SCAN and LAK are meta-GGAs, and HSE06 is a screened hybrid. A shift is a core electron's binding energy, as XPS sees it, less its element's mean in the perfect cell. An initial-state shift has no hole, and is that of the depth of r²SCAN's 1s level, for the metals too. A shift with the hole comes from the cost in total energy of taking an electron from one atom's O 1s, In 3d, Ga 2p or Zn 2p shell and out of the cell, while the valence electrons relax, without spin, and the atoms and the other core electrons are held. That cost less the 1s level's depth is set against its mean over eight O, or two atoms of that metal, drawn at random from the perfect cell, and the difference is added to the initial-state shift. A defect's cell is aligned with the perfect one on the levels of the half of the atoms that lie furthest from the defect. The atoms described are any hydroxyl's O, the nearest metal to any H on metal and, where electrons are trapped, the nearby metal or pair of metals whose spheres gain most s electrons in r²SCAN. Beside an H, those must also match the metals that hold the electrons in our DFT code. If that leaves no O or no metal, the most changed one is added, which is that within 4 Å whose 1s level the defect moves most, up or down. In, Ga and Zn count as bonded to O within 2.65, 2.35 and 2.5 Å, and to H within 2.45, 2.2 and 2.25, and H to O within 1.3.", "film's_making": "The film is modelled by 6 cubic, periodic and stoichiometric cells of 156 atoms, with no surface and no hydrogen of their own. A learned potential cooled each from a melt, at 10 K/ps from 1,900 to 700 K, at no pressure. 2 more of this film's cells were dropped for beginning to crystallise. r²SCAN relaxed the cells to zero pressure, though a cube keeps a shear stress of about 1 GPa, and aged them: it put a vacancy (neutral, and +2) or a proton at each O, or a hydride beside each metal atom, relaxed, undid that and relaxed again, and kept any form that was over 0.04 eV lower with no O–O or metal–metal bond. A wider search can still find lower ones. A sputtered or ALD film isn't made so, and its structure may differ.", "known_errors": "An initial-state shift can have the wrong sign beside a defect: in our first 450 or so defects, r²SCAN's hole added 0.4 to 1.0 eV at a hydroxyl, and took 0.3 to 1.0 eV from a metal with trapped electrons, 0.2 ± 0.1 from a hydride's metal and 0.1 ± 0.2 from an O beside a vacancy. Beside a charged defect that was alone, with no free carriers, the shifts would be roughly 0.2 eV higher for each positive charge and lower for each negative one, which can be 100% of them, and that isn't added. The few drawn atoms leave the zero of the shifts with a hole unsure by about 0.04 eV, or 8% of a shift of 0.5 eV. In five defects' cells, a cutoff of 600 eV or four k-points moved r²SCAN's shifts by at most 0.01 eV, or 2% of their mean size. Between gases, such shifts were within about 5% of those of PySCF with all electrons, though each metal had only two or three gases. No larger cell was tried, and no second code has repeated a film.", "lab_check": "Against hydroxyls' measured O 1s shifts in eight crystalline hydroxides and oxyhydroxides, r²SCAN's were 14% (0.16 eV) off on average, mostly too small, which passes our bar of 25%. LAK's and HSE06's were 12% off. In amorphous InGaZnO₄, ZnGa₂O₄ and ZnAl₂O₄, seven separations of O 1s from a metal's line, less the same in that metal's own oxide, were 92% (0.23 eV) off in r²SCAN, which misses that bar, though the sources themselves scatter by 0.1 to 0.3 eV. The shifts of metal–metal bonds in GaSe and InSe had the right sign and were 33% too small, but are too few for a test. No shift at a vacancy or a hydride was checked.", "series": "XPS shifts: single H atoms in oxygen vacancies in amorphous In–Ga–Zn oxide (In:Ga:Zn = 1:1:4)", "cell": {"name": "cell 3, site 113", "atoms_with_no_defect": "In12 Ga12 Zn48 O84", "side_Å": 12.46, "film's_density_g/cm³": 5.7}, "charge": "−1", "hydrogen_is": "H on metal", "metals_about_the_vacant_site_in_the_perfect_film": "GaZn3", "atoms_within_4_Å_of_the_defect_or_described_below,_by_their_numbers_in_this_cell,_xyz_in_Å": "the vacant site: 0.04 0.02 0.30; H 155: 0.00 0.00 0.00; Ga 13: -1.43 0.49 -0.35; Zn 65: 1.13 0.67 1.90; Zn 41: 1.95 0.19 -1.31; Zn 40: -0.38 -1.89 1.95; O 134: 2.59 0.61 0.53; O 121: 1.47 -1.40 2.10; O 87: -0.83 -2.70 0.08; O 108: -1.55 1.85 -1.65; O 78: -2.41 1.55 0.82; O 84: -0.60 1.05 3.00; O 124: -2.81 -0.71 -0.77; O 72: 1.48 2.11 -1.54; O 152: -2.12 -1.01 2.27; O 82: 2.05 -1.72 -1.60; Zn 54: 0.82 -3.03 -0.80; O 81: 1.23 2.81 1.73; Ga 22: -2.40 0.83 2.58; Zn 43: 2.34 2.59 0.19; Zn 57: -2.25 -2.49 -1.40; Zn 64: -0.17 3.25 -1.67; Zn 51: -3.26 -1.74 0.95; In 7: 0.57 0.23 -4.06", "about_this_form": ["In r²SCAN this form's highest filled level lies over the conduction edge or within 0.3 eV of it, so in a larger cell the band may take its electrons.", "Its H is bonded as at charge +1, and metals nearby trap the two further electrons. Except in Ga-rich films with no In, such forms nearly always lie over their site's form at +1 in HSE06, even with the Fermi level at the conduction edge.", "The film doesn't go back once this defect is undone, so its changes include a lasting rearrangement."], "atoms": [{"line": "O 1s of atom 78", "is": "the most changed O within 4 Å", "neighbours_(and_how_many_O_each_metal_has)": "Ga at 1.85 Å (3 O), Ga at 1.90 Å (4 O), In at 2.14 Å (5 O)", "from_the_defect_Å": 2.93, "in_the_perfect_film": "Ga at 1.89 Å (4 O), Zn at 2.03 Å (4 O), Ga at 2.15 Å (5 O), In at 2.17 Å (5 O)", "moved_from_there_Å": 0.17, "initial-state_shift_in_r²SCAN_eV": -0.3, "of_which_the_change_from_the_perfect_film_eV": -0.56, "shift_with_the_hole_eV": {"r²SCAN": -0.23, "LAK": -0.21, "HSE06": -0.21}}, {"line": "Ga 2p of atom 13", "is": "the nearest metal to an H on metal", "neighbours": "O at 1.85, 1.87 and 1.89 Å; H at 1.56 Å; nearest metal In at 2.83 Å", "from_the_defect_Å": 1.56, "in_the_perfect_film": "O at 1.78, 1.82, 1.89 and 1.92 Å; nearest metal In at 2.88 Å", "moved_from_there_Å": 0.16, "initial-state_shift_in_r²SCAN_eV": 0.46, "of_which_the_change_from_the_perfect_film_eV": 0.19, "shift_with_the_hole_eV": {"r²SCAN": 0.25, "LAK": 0.23, "HSE06": 0.24}}, {"line": "In 3d of atom 7", "is": "a metal with a share of the trapped electrons", "neighbours": "O at 2.16, 2.24 and 2.33 Å; nearest metal Zn at 2.65 Å", "from_the_defect_Å": 4.11, "in_the_perfect_film": "O at 2.05, 2.10, 2.12, 2.14 and 2.23 Å; nearest metal Zn at 2.95 Å", "moved_from_there_Å": 3.74, "s_electrons_gained_in_r²SCAN": 0.27, "initial-state_shift_in_r²SCAN_eV": 0.23, "of_which_the_change_from_the_perfect_film_eV": 0.24, "shift_with_the_hole_eV": {"r²SCAN": -0.31, "LAK": -0.31, "HSE06": -0.37}}], "other_atoms_within_4_Å": {"columns": "the atom (and its neighbours), its distance from the defect in Å, its initial-state shift in r²SCAN, and the change in that from the perfect film, in eV", "rows": ["Zn 65 (5 O, was 4 O) 2.05 -0.04 0.04", "Zn 41 (3 O, was 4 O) 2.36 0.87 0.93", "Zn 40 (4 O, was 5 O) 2.56 0.21 0.20", "O 134 (GaZn3) 2.63 -0.11 0.32", "O 121 (InZn3) 2.70 -0.10 0.31", "O 87 (Zn4) 2.82 0.07 0.04", "O 108 (InGaZn2, was In2GaZn) 2.93 0.25 -0.36", "O 84 (InGaZn) 2.96 -0.51 -0.12", "O 124 (GaZn3) 2.99 0.17 -0.03", "O 72 (Zn4, was InZn3) 3.00 0.11 0.33", "O 152 (GaZn3) 3.10 -0.22 -0.10", "O 82 (Zn4) 3.12 0.06 0.22", "Zn 54 (4 O) 3.24 0.01 0.14", "O 81 (InZn3) 3.35 -0.78 -0.46", "Ga 22 (4 O, was 5 O) 3.43 -0.20 -0.10", "Zn 43 (4 O) 3.45 -0.08 0.10", "Zn 57 (4 O) 3.64 0.28 0.13", "Zn 64 (5 O, was 4 O) 3.66 0.18 -0.23", "Zn 51 (4 O) 3.80 -0.04 -0.08"]}, "initial-state_shifts_in_r²SCAN_of_the_cell's_83_O": {"mean_change_from_the_perfect_film_of_the_11_within_4_Å_eV": -0.04, "greatest_eV": {"here": 0.69, "at_the_same_sites_in_the_perfect_film": 0.78}, "number_over_+0.8_eV": {"here": 0, "at_the_same_sites_in_the_perfect_film": 0}}, "rough_addition_to_the_shifts_beside_the_defect_if_it_were_alone,_with_no_background_or_free_carriers,_as_a_point_charge_in_the_film's_calculated_static_permittivity_eV": -0.22, "mean_seconds_for_one_hole_on_16_vCPUs,_with_the_last_two_starting_from_r²SCAN's_orbitals": {"the start in PBEsol": 200, "r²SCAN": 312, "LAK": 371, "HSE06": 2174}, "run_times": ["r²SCAN ground state, with core levels and field gradients, in VASP, 2 runs (156 atoms): 432 to 456 s each on 16 vCPUs (AMD EPYC, Intel Xeon).", "single points with a core hole in r²SCAN, then LAK, then HSE06, in VASP, 3 runs (156 atoms): 2,717 to 3,286 s each on 16 vCPUs (AMD EPYC, Intel Xeon).", "LAK ground state, with core levels and field gradients, in VASP (156 atoms): 739 s on 16 vCPUs (AMD EPYC).", "HSE06 ground state, with core levels and field gradients, in VASP (156 atoms): 2,058 s on 16 vCPUs (AMD EPYC)."]}